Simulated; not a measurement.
{"formula": "RbYbF3", "space_group": "Pm-3m", "property": "magnetic moments under pressure", "method": {"name": "r²SCAN, from cells of slightly less and more volume with the shape and atoms relaxed, at 0 K", "program": "dft", "known_error": "In our tests of r²SCAN on three strongly magnetic metals, the net moment's fall with pressure was within 12% of the measured one in two of them, but three times too small in YFe₂, and in 29 crystals whose d ln m/d ln V was 1 or more, another meta-GGA found no magnetic order in half, and typically differed by a factor of two in the rest."}, "notes": ["The values leave out spin–orbit coupling.", "The remaining notes are on the crystal's structure and ground state.", "r²SCAN binds trivalent Yb too weakly, by about 0.6 eV for each Yb atom beyond its usual error, and divalent YbCl₂ by 0.4, in our tests against measurement.", "r²SCAN can give a metal moments that are too large, or that the real one lacks, and can choose the wrong order."], "caution": "Some of these results are doubtful; see the notes after them.", "structure": {"cell": {"a": 4.542}, "sites": [["Rb", "1a", 0, 0, 0], ["Yb", "1b", 0.5, 0.5, 0.5], ["F", "3c", 0, 0.5, 0.5]], "relaxed_in": "r²SCAN", "starting_structure": "a calculated one from the Materials Project"}, "values": {"log_moment_slope_with_log_volume": null, "hydrostatic_bulk_modulus_GPa": 55.6}, "ground_state": {"method": "r²SCAN", "program": "dft", "energy_above_hull_meV_per_atom": 20, "magnetic_order": "ferromagnetic", "kind_of_order_is_decided_in_this_method": false}, "notes_on_the_results": {"notes": ["With 2% less and more volume (steps of 0.02 in ln V), and the shape and atoms relaxed, in the same magnetic order, the pressure changes by +1.16 and −1.06 GPa, which is a bulk modulus of 55.6 GPa.", "The moments are too weak for a slope, at 0.022 μB per atom. From the squeezed cell to the stretched one, the integral of the spin density's size is 0.022, 0.022 and 0.022 μB per atom.", "Its elastic constants didn't settle whether the structure is mechanically stable, and these results are for it with its symmetry kept.", "The remaining notes are on the crystal's structure and ground state.", "Another structure of this formula, one built by analogy in space group Pnma, lies 5 meV per atom below the crystal.", "The magnetic order is undecided, since no order with opposed spins was tried.", "r²SCAN puts ytterbium's filled 4f states too high, which often closes a gap, and then makes its magnetic order unreliable. In that functional the crystal's electrons nearly fill whole bands, so the real one may well be a semiconductor.", "Spin–orbit coupling takes the ground state's density of states at the Fermi level from 0.66 to 0.00 per eV per atom. So large a change may come from a sharp peak, and is then unreliable.", "Its moment on Yb probably comes from its 4f states lying too high, since divalent Yb has none."]}, "run_times": {"this_property": ["r²SCAN relaxation in a fixed cell, 3 runs (5 atoms, 11×11×11 k-mesh, spin-polarised, 1 step): 13 to 15 s each on 16 vCPUs (AMD EPYC), summing to 43 s."]}}